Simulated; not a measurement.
{"formula": "Th2Cd3Pb3", "space_group": "Pmmm", "property": "relaxed structure and formation energy", "method": {"name": "r²SCAN", "program": "our DFT code", "known_error": "On alloys and other crystals with few anions or none in our tests, it missed measured formation enthalpies by 0.05 eV per atom and volumes by 1.5% on average. Its competing phases and elements may have used any of our builds. Put on one zero, their energies agreed within 0.13 meV per atom in nine of ten, but about one magnetic run in fifty ended in another state."}, "notes": ["A learned potential took the relaxation's first steps, and DFT finished it. No distortion of lower symmetry was looked for, except any that an order of spins or orbitals brings, so the crystal may be unstable against one.", "The values with spin–orbit coupling rest on a further run, with no atom moved. All the others leave it out. In our tests on ThN and ThTe, the coupling raised the formation energy by 0.01 eV per atom in our DFT code, but by 0.06 and 0.03 in VASP.", "The hull is built from a list of measured and predicted phases of these elements, in the same method. Most of those were relaxed by a learned potential and then loosely by DFT, which in a few left the potential's cell as it was.", "In our tests the cohesive energies of Th to Cm missed by up to 1 eV per atom.", "Without spin–orbit coupling, which lowers free atoms of Tl, Pb, Bi and Po, the cohesive energy is too high.", "The states at the Fermi level are averaged over about 0.1 eV.", "A label such as Cd1 counts that element's sites, in the structure's order.", "The formation energy is relative to fcc Th, hcp Cd and fcc Pb.", "Our list of phases has no other structure of this formula, so none was compared.", "Thorium has no stable isotope, so this crystal is radioactive."], "values": {"formation_energy_eV_per_atom": -0.296, "energy_above_hull_meV_per_atom": 15, "cohesive_energy_eV_per_atom": 3.24, "band_gap_eV": 0.0, "states_at_fermi_level_per_eV_per_atom": 0.55, "unenhanced_sommerfeld_coefficient_mJ_per_K2_per_mol_of_atoms": 1.29, "density_g_per_cm3": 10.86, "volume_Å3_per_atom": 27.2, "magnetic_order": "none", "formation_energy_with_spin_orbit_eV_per_atom": -0.312, "band_gap_with_spin_orbit_eV": 0.0, "states_at_fermi_level_with_spin_orbit_per_eV_per_atom": 0.55, "dimensions_of_bonding": 3, "is_polar": false, "nearest_neighbours_Å": {"Cd–Cd": 3.23, "Cd–Pb": 3.29, "Th–Pb": 3.3}, "neighbours": {"Th": "6 Pb (2 at 3.30, 2 at 3.35 and 2 at 3.36 Å) and 6 Cd (2 at 3.40 and 4 at 3.43 Å) [cuboctahedron]", "Cd1": "4 Cd at 3.23 Å, 4 Th at 3.40 Å and 4 Pb at 3.43 Å [cuboctahedron]", "Cd2": "2 Cd at 3.23 Å, 6 Pb (2 at 3.29, 2 at 3.43 and 2 at 3.48 Å) and 4 Th at 3.43 Å [cuboctahedron]", "Pb1": "8 Cd (4 at 3.29 and 4 at 3.43 Å) and 4 Th at 3.35 Å [cuboctahedron]", "Pb2": "4 Th at 3.30 Å, 4 Pb at 3.43 Å and 4 Cd at 3.48 Å [cuboctahedron]", "Pb3": "4 Th at 3.36 Å, 4 Cd at 3.43 Å and 4 Pb at 3.43 Å [cuboctahedron]"}, "lowest_mixture_of_other_formulas": [{"formula": "ThPb2", "space_group": "Cmmm", "share_of_atoms": 0.55, "formation_energy_eV_per_atom": -0.429, "structure_is_by_analogy": true}, {"formula": "Th6Cd23Pb", "space_group": "Fm-3m", "share_of_atoms": 0.25, "formation_energy_eV_per_atom": -0.204, "structure_is_by_analogy": true}, {"formula": "ThCd11", "space_group": "Pm-3m", "share_of_atoms": 0.2, "formation_energy_eV_per_atom": -0.122, "structure_is_from": "the Materials Project"}], "energy_above_that_mixture_meV_per_atom": 15}, "structure": {"cell": {"a": 4.763, "b": 4.926, "c": 9.274}, "sites": [["Th", "2q", 0, 0, 0.2534], ["Cd", "1e", 0, 0.5, 0], ["Cd", "2t", 0.5, 0.5, 0.2345], ["Pb", "1b", 0.5, 0, 0], ["Pb", "1d", 0.5, 0, 0.5], ["Pb", "1g", 0, 0.5, 0.5]], "relaxed_in": "r²SCAN", "before_relaxation": {"source": "a calculated one from the Alexandria database", "space_group": "Pmmm", "cell": {"a": 4.796, "b": 4.931, "c": 9.3}, "sites": [["Th", "2q", 0, 0, 0.2519], ["Cd", "1e", 0, 0.5, 0], ["Cd", "2t", 0.5, 0.5, 0.2378], ["Pb", "1b", 0.5, 0, 0], ["Pb", "1d", 0.5, 0, 0.5], ["Pb", "1g", 0, 0.5, 0.5]]}}, "notes_on_the_results": {"notes": ["The relaxed crystal is itself among the listed phases, one from Alexandria.", "No lower state came from starting with parallel or opposed spins."]}, "run_times": {"relaxation_and_ground_state": ["The learned potential PET-MAD, first guess at the structure, which DFT may not use (8 atoms): 11 s on 4 vCPUs (AMD EPYC).", "Our DFT code, r²SCAN single point, 9 runs (8 atoms): from 18 s (144 k-points, light settings) to 38 s (432 k-points) on 4 vCPUs (Intel Xeon), summing to 3.9 min.", "Our DFT code, r²SCAN single point, 4 runs (16 atoms, spin-polarised, light settings): from 9 s to 34 s (both of those: 72 k-points) on 16 vCPUs (Intel Xeon), summing to 68 s.", "Our DFT code, r²SCAN relaxation, 2 runs (8 atoms): 6 s (180 k-points, 5 steps) and 19 s (432 k-points, 4 steps) on 16 vCPUs.", "Our DFT code, r²SCAN single point with band energies (8 atoms, 192 k-points, bands at 195 k-points): 6 s on 16 vCPUs (AMD EPYC).", "Our DFT code, r²SCAN single point with density of states (8 atoms, 108 k-points, 864-point k-mesh for the density of states): 12 s on 16 vCPUs (Intel Xeon).", "Our DFT code, r²SCAN+SOC single point with density of states (8 atoms, 108 k-points, 864-point k-mesh for the density of states): 50 s on 16 vCPUs (Intel Xeon).", "Together these used 59 vCPU-minutes."]}}